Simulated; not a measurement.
{"formula": "Na2Mn(SeO4)2·2H2O", "space_group": "P2_1/c", "property": "band gap", "method": {"name": "HSE06, without phonons or spin–orbit coupling", "program": "dft", "known_error": "We have no test on such salts of divalent manganese, and in our tests on ten ionic halides without moments, to which it gave 4 to 6 eV, HSE06 was 1.1 to 2.6 eV narrower than the measured band gap."}, "notes": ["Whether the gap is direct is judged in the zone of the magnetic cell, which is twice as large as the crystal's primitive cell and folds its bands.", "Excitations within a partly filled d shell can absorb light far below this gap.", "The remaining notes are on the crystal's structure and ground state.", "r²SCAN+U can choose the wrong magnetic order, or give one to a crystal that really has none."], "structure": {"cell": {"a": 5.861, "b": 13.244, "c": 5.719, "beta": 106}, "sites": [["Na", "4e", 0.4267, 0.1234, 0.7658], ["Mn", "2a", 0, 0, 0], ["H", "4e", 0.0978, 0.2048, 0.0004], ["H", "4e", 0.3058, 0.154, 0.1915], ["Se", "4e", 0.2283, 0.6186, 0.067], ["O", "4e", 0.0316, 0.1729, 0.4969], ["O", "4e", 0.1883, 0.1411, 0.0346], ["O", "4e", 0.2413, 0.5392, 0.8462], ["O", "4e", 0.2773, 0.5539, 0.3248], ["O", "4e", 0.4458, 0.6995, 0.0855]], "relaxed_in": "r²SCAN+U (U = 1.7 eV on Mn)", "starting_structure": "a measured one from the Crystallography Open Database"}, "values": {"band_gap_eV": 4.1, "gap_type": "indirect", "least_direct_gap_eV": 4.13, "sizes_of_the_largest_moments_within_atomic_spheres_μB": {"Mn": 4.28}}, "ground_state": {"method": "r²SCAN+U", "program": "dft", "energy_above_hull_meV_per_atom": 1, "band_gap_eV": 2.95, "magnetic_order": "antiferromagnetic"}, "run_times": {"this_property": ["HSE06 single point with band energies (76 atoms, 8 k-points, bands at 4 k-points, spin-polarised): 3.0 min on 32 vCPUs (AMD EPYC)."]}}